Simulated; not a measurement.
{"formula": "LiY(CN2)2", "space_group": "Pbcn", "property": "effective masses", "method": {"name": "r²SCAN without spin–orbit coupling or phonons, as the bare bands' conductivity masses, averaged over each edge's carriers at 300 K", "program": "The DFT code and BoltzTraP2 26.3.1", "known_error": "In our tests against HSE06 with spin–orbit coupling, r²SCAN's mean masses were 8% off for the electrons of 12 semiconductors and 13% off for the holes of nine, which were mostly too light."}, "notes": ["A carrier's mass is the harmonic mean over directions.", "The distance to the next band is the least at one k-point, among the states within 0.1 eV of the edge.", "Coordinates of k are in the reciprocal axes of the conventional cell.", "The remaining notes are on the crystal's structure and ground state.", "The gap in r²SCAN is typically 20 to 30% too narrow, by our tests."], "structure": {"cell": {"a": 9.826, "b": 7.037, "c": 6.069}, "sites": [["Li", "4c", 0, 0.0999, 0.25], ["Y", "4c", 0, 0.6398, 0.25], ["C", "8d", 0.2465, 0.1105, 0.5788], ["N", "8d", 0.1281, 0.3967, 0.0726], ["N", "8d", 0.1229, 0.1169, 0.5846]], "relaxed_in": "r²SCAN", "starting_structure": "a calculated one from the Materials Project"}, "values": {"electron_mass_mₑ": 1.6, "electron_masses_by_direction_mₑ": {"along a": 1.4, "along b": 1.7, "along c": 1.9}, "electron_density_of_states_mass_mₑ": 2.7, "effective_density_of_conduction_states_at_300_K_per_cm3": 1.1e+20, "conduction_bottom_at": "near k = (0, 0, 0.43)", "distance_to_the_next_conduction_band_eV": 0.0, "hole_mass_mₑ": 1.9, "hole_masses_by_direction_mₑ": {"along a": 1.6, "along b": 2.0, "along c": 2.1}, "hole_density_of_states_mass_mₑ": 2.4, "effective_density_of_valence_states_at_300_K_per_cm3": 9.3e+19, "valence_top_at": "Γ", "distance_to_the_next_valence_band_eV": 0.0}, "ground_state": {"method": "r²SCAN", "program": "dft", "energy_above_hull_meV_per_atom": 15, "magnetic_order": "none"}, "notes_on_the_results": {"notes": ["The remaining notes are on the crystal's structure and ground state.", "An estimate puts this formula's other structure higher. It rests on a stored DFT result in the DFT code's r²SCAN+rVV10, shifted by a fit to the scale of the DFT code's r²SCAN. Only the shift depends on a structure that a learned potential relaxed."]}, "run_times": {"this_property": ["r²SCAN single point with band energies, 6 runs (32 atoms, 24 k-points): from 7 s (bands at 30 k-points) to 35 s (bands at 320 k-points) on 16 vCPUs (AMD EPYC), summing to 2.4 min.", "r²SCAN single point with band energies (32 atoms, 24 k-points, bands at 1 k-point): 12 s on 4 vCPUs (AMD EPYC).", "BoltzTraP2, band interpolation and Boltzmann transport (32 atoms, 10 bands, 581 irreducible k-points): 17 s on 4 vCPUs (AMD EPYC).", "Together these used 40 vCPU-minutes."]}}